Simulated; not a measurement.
{"formula": "HgSb2I6", "space_group": "P-31m", "property": "Mössbauer parameters", "of": {"nucleus": "121Sb"}, "method": {"name": "r²SCAN+rVV10", "program": "dft", "known_error": "In our tests its isomer shifts missed 16 measured ones by 0.5 mm/s on average, and its quadrupole couplings missed 83 measured ones of various elements, three of them Sb's, by 10% in the median."}, "notes": ["The parameters are for atoms at rest. Velocities are for the γ ray of 37.13 keV. The coupling is eQVzz, for the ground level's tabulated quadrupole moment Q of −543 mb (Stone, IAEA, INDC(NDS)-0833, 2021).", "The isomer shift is against InSb, from the density at the nucleus by a straight line that is fitted to the measured shifts of 16 sites. In our tests that line put InSb itself at +0.47 mm/s, and not at zero. How well it ranks similar crystals hasn't been tested.", "Spin–orbit coupling is left out, which can move the gradients at and beside Hg, Sb and I. In our tests it moved some heavy elements' by next to nothing, and Bi's in Bi₂Se₃ by over half.", "The remaining notes are on the crystal's structure and ground state.", "With spin–orbit coupling a gap in r²SCAN+rVV10 is usually too narrow, so it needn't be nearer the real one than the gap without."], "caution": "The crystal's structure or ground state is in some doubt; see the notes after the results.", "structure": {"cell": {"a": 7.478, "c": 8.438}, "sites": [["Hg", "1a", 0, 0, 0], ["Sb", "2d", "1/3", "2/3", 0.5], ["I", "6k", 0.3451, 0, 0.2875]], "relaxed_in": "r²SCAN+rVV10", "starting_structure": "a calculated one from the Alexandria database"}, "values": {"sites": {"Sb": {"isomer_shift_mm_per_s": -8.36, "quadrupole_coupling_mm_per_s": -0.26, "Vzz_1e21_V_per_m2": 0.59, "asymmetry": 0.04, "Vzz_axis": "along c"}}}, "ground_state": {"method": "r²SCAN+rVV10", "program": "dft", "energy_above_hull_meV_per_atom": 94, "magnetic_order": "none"}, "notes_on_the_results": {"notes": ["By Löwdin's projections, Sb's valence shell holds 1.98 s and 2.44 p electrons, of which the p orbital along the axis of Vzz holds 0.80 electrons, and the two across it 0.82 each on average. These counts move charge from anions to cations, so they compare only between sites with like neighbours, and to about 0.03 electron. In our tests an imbalance of under 0.2 electron followed the gradient poorly. In a few test crystals an s electron was worth about −19 mm/s of shift, and a p electron +1.", "The remaining notes are on the crystal's structure and ground state.", "The crystal's relaxation began in space group C2/m with 9 atoms in the primitive cell, and ended within 0.03 Å of the higher symmetry of space group P-31m.", "The crystal's strongest bonds, judged by their lengths, formed layers before its relaxation, and now form a three-dimensional network.", "At its size, the gap in r²SCAN+rVV10 is typically 20 to 40% too narrow, by our tests, and can be under half the real one."]}, "run_times": {"this_property": ["r²SCAN+rVV10 single point with electric field gradients (9 atoms, 90 k-points): 47 s on 4 vCPUs (Intel Xeon).", "r²SCAN+rVV10 single point (9 atoms, 90 k-points): 56 s on 4 vCPUs (Intel Xeon).", "Together these used 6.9 vCPU-minutes."]}}